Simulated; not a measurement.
{"formula": "Cu2InAlSe2S2", "space_group": "P1", "property": "electric field gradients and quadrupole couplings", "method": {"name": "r²SCAN", "program": "dft", "known_error": "In our tests on 74 crystals, 83 quadrupole couplings of various elements lay typically 10% from the measured ones, and within 25% four times in five, though small ones can be far off."}, "notes": ["The gradients are for atoms at rest. Vzz is the tensor's principal value of largest size. A coupling is the size of eQVzz/h, for the isotope's tabulated quadrupole moment Q (Stone, IAEA, INDC(NDS)-0833, 2021). A site's number counts its element's sites in the structure's order.", "Spin–orbit coupling is left out, which can move the gradients at and beside In. In our tests it moved some heavy elements' by next to nothing, and Bi's in Bi₂Se₃ by over half.", "The remaining notes are on the crystal's structure and ground state.", "r²SCAN puts Cu's and Ag's filled d levels too high, so such a compound's gap is typically 0.6 to 1.1 eV too narrow, and can close."], "caution": "Some of these results are doubtful; see the notes after them.", "structure": {"cell": {"a": 5.549, "b": 5.551, "c": 6.771, "alpha": 114.16, "beta": 113.85, "gamma": 89.99}, "sites": [["Cu", "1a", 0, 0, 0], ["Cu", "1a", 0.2832, 0.7797, 0.4997], ["In", "1a", 0.7431, 0.2795, 0.4994], ["Al", "1a", 0.5016, 0.5426, 0.9993], ["Se", "1a", 0.1521, 0.1461, 0.7635], ["Se", "1a", 0.8877, 0.4157, 0.2354], ["S", "1a", 0.3633, 0.8808, 0.2343], ["S", "1a", 0.6178, 0.6704, 0.7644]], "relaxed_in": "r²SCAN", "starting_structure": "a calculated one from the Open Quantum Materials Database"}, "values": {"sites": {"Cu1": {"Vzz_1e21_V_per_m2": 2.35, "asymmetry": 0.42, "Vzz_axis": "at 79° to its shortest bond (to S)", "isotope": "63Cu", "quadrupole_coupling_size_MHz": 12.5, "highest_NQR_line_MHz": 6.44}, "Cu2": {"Vzz_1e21_V_per_m2": -1.67, "asymmetry": 0.71, "Vzz_axis": "at 28° to its shortest bond (to S)", "isotope": "63Cu", "quadrupole_coupling_size_MHz": 8.87, "highest_NQR_line_MHz": 4.79}, "In": {"Vzz_1e21_V_per_m2": -1.71, "asymmetry": 0.1, "isotope": "115In", "quadrupole_coupling_size_MHz": 31.8, "highest_NQR_line_MHz": 5.3}, "Al": {"Vzz_1e21_V_per_m2": 0.46, "asymmetry": 0.7, "isotope": "27Al", "quadrupole_coupling_size_MHz": 1.62, "highest_NQR_line_MHz": 0.451}, "Se1": {"Vzz_1e21_V_per_m2": -13.5, "asymmetry": 0.83}, "Se2": {"Vzz_1e21_V_per_m2": -13.6, "asymmetry": 0.83}, "S1": {"Vzz_1e21_V_per_m2": 5.02, "asymmetry": 0.91, "isotope": "33S", "quadrupole_coupling_size_MHz": 8.43, "highest_NQR_line_MHz": 4.76}, "S2": {"Vzz_1e21_V_per_m2": 5.04, "asymmetry": 0.91, "isotope": "33S", "quadrupole_coupling_size_MHz": 8.45, "highest_NQR_line_MHz": 4.77}}}, "ground_state": {"method": "r²SCAN", "program": "dft", "energy_above_hull_meV_per_atom": 42, "magnetic_order": "none"}, "notes_on_the_results": {"notes": ["By Löwdin's projections, Cu1's d orbitals hold 9.84 electrons, and dxy + dx²−y² − (dxz + dyz)/2 − dz² is −0.01, with z along the axis of Vzz; Cu2's d orbitals hold 9.83 electrons, and dxy + dx²−y² − (dxz + dyz)/2 − dz² is +0.02, with z along the axis of Vzz. These counts move charge from anions to cations, so they compare only between sites with like neighbours, and to about 0.03 electron. A positive imbalance makes Vzz more positive, but uneven p orbitals, which aren't counted, often outweigh it.", "Where the asymmetry is near 1, Vzz's sign and axis say little."]}, "run_times": {"this_property": ["r²SCAN single point with electric field gradients (8 atoms, 294 k-points): 11 s on 16 vCPUs (AMD EPYC).", "r²SCAN single point (8 atoms, 294 k-points): 18 s on 16 vCPUs (AMD EPYC).", "Together these used 7.7 vCPU-minutes."]}}